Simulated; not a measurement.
{"formula": "Ca2AgZn3Ge4", "space_group": "P-4m2", "property": "orbital make-up of the electronic states", "method": {"name": "r²SCAN, with Löwdin's projections of the states", "program": "our DFT code", "known_error": "In our tests on 61 crystals, our DFT code and VASP agreed within 0.05 eV on a centre and 1 point on a share nine times in ten, but another choice of orbitals often changes a share by 10 to 60% of itself, and typically moves a centre by 0.1 eV, or by 0.3 for an early metal's d and 0.7 for a metal's p."}, "notes": ["Our DFT code projects the states on free atoms' orbitals, made orthogonal by Löwdin's method, and our own script averages over energy, so counts and shares are approximate.", "A shell's centre is the mean energy of the middle 80% of its filled states, over all its element's atoms, and its marks are the means around their 10% and 90% points. Its count includes its share of the bonds, so a formally empty shell has one too.", "In our tests against measurement (in arXiv:1505.05245 and arXiv:2007.11150), r²SCAN put the d states of Zn and Cd 1.6 to 3.2 eV too high.", "Energies are from the Fermi level, and states are counted down to −12 eV, or −17 for Zn 3d, Ge 4s and Ge 4p. A shell may have gaps between its marks, so its centre is a mean and needn't be a level. Weight in a distant band can pull a mark far out, and the centre too.", "Densities of states are of both spins, and are converged to about 5%, except beside narrow peaks and in dips. Those at the Fermi level are averaged over about 0.1 eV, so beside a steep edge they take in its tail.", "The rest of the states lies in shells that aren't named, such as most elements' outer s, or in no orbital, as between the atoms. Most metals' empty p shells aren't projected on, so their neighbours' counts and shares take in part of that weight.", "The empty d shell of Ca is projected on for the shares, and not for the counts.", "The d shell of Ca is wide enough to take in part of the neighbours' states, so its weight at the Fermi level can be too high."], "values": {"filled_shells": {"Ag 4d": {"electrons_per_atom": 9.8, "centre_eV": -5.24, "lower_mark_eV": -6.0, "upper_mark_eV": -3.8}, "Zn 3d": {"electrons_per_atom": 9.9, "centre_eV": -7.72, "lower_mark_eV": -8.1, "upper_mark_eV": -7.3}, "Ge 4s": {"electrons_per_atom": 1.7, "centre_eV": -8.52, "lower_mark_eV": -10.9, "upper_mark_eV": -3.1}, "Ge 4p": {"electrons_per_atom": 3.7, "centre_eV": -2.92, "lower_mark_eV": -6.9, "upper_mark_eV": -0.7}}, "states_at_the_fermi_level_per_eV_per_atom": 0.25, "mean_states_per_eV_per_atom_in_ranges_from_the_fermi_level": {"−1.5 to 0 eV": 0.37, "−0.3 to 0 eV": 0.3, "0 to 0.3 eV": 0.16, "0 to 1.5 eV": 0.18}, "shares_at_the_fermi_level_percent": {"Ge 4p": 62, "Ca 3d": 17, "Ge 4s": 7, "Ag 4d": 4, "Zn 3d": 2, "the rest": 9}, "states_at_the_fermi_level_per_eV_per_atom_of_its_element": {"Ca 3d": 0.21, "Ag 4d": 0.09, "Zn 3d": 0.014, "Ge 4s": 0.045, "Ge 4p": 0.39}}, "structure": {"cell": {"a": 4.245, "c": 10.807}, "sites": [["Ca", "2g", 0, 0.5, 0.2463], ["Ag", "1a", 0, 0, 0], ["Zn", "1b", 0.5, 0.5, 0], ["Zn", "2g", 0, 0.5, 0.6359], ["Ge", "1c", 0.5, 0.5, 0.5], ["Ge", "1d", 0, 0, 0.5], ["Ge", "2g", 0, 0.5, 0.8592]], "relaxed_in": "r²SCAN", "starting_structure": "a calculated one from the Alexandria database"}, "ground_state": {"method": "r²SCAN", "program": "our DFT code", "energy_above_hull_meV_per_atom": 40, "magnetic_order": "none"}, "notes_on_the_results": {"notes": ["Within 1.5 eV of the Fermi level the density of states, per eV and atom and averaged over about 0.1 eV, is highest (0.51) at the lower end of that range. Within 1.5 eV of the Fermi level it is lowest (0.13) at +0.25 eV."]}, "run_times": {"this_property": ["Our DFT code, r²SCAN single point with density of states, 2 runs (10 atoms, 324 k-points, 1,536-point k-mesh for the density of states): 29 to 33 s each on 16 vCPUs (AMD EPYC).", "Of these, the runs added for the analysis of the shells (methods run: r²SCAN) used 7.7 vCPU-minutes.", "Of these, the runs added for the analysis of the Fermi level (methods run: r²SCAN) used 8.8 vCPU-minutes.", "A calculation may also rest on runs that weren't added for it."]}}